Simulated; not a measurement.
{"formula": "MgMnF6", "space_group": "R-3", "property": "effective masses", "method": {"name": "r²SCAN+U without spin–orbit coupling or phonons, as the bare bands' conductivity masses, averaged over each edge's carriers at 300 K", "program": "The DFT code and BoltzTraP2 26.3.1"}, "notes": ["A carrier's mass is the harmonic mean over directions.", "The distance to the next band is the least at one k-point, among the states within 0.1 eV of the edge.", "A density-of-states mass is that of one band with both spins which would hold as many carriers.", "The moments are held in their order, which a real crystal may have lost at 300 K. Another order, even of nearly the same energy, can halve or double a heavy mass.", "These masses can depend strongly on the U, and with the same U two codes differed by a quarter in one of our tests. Real carriers in such a crystal may hop as small polarons, which are left out.", "Coordinates of k are in the reciprocal axes of the conventional cell.", "The remaining notes are on the crystal's structure and ground state.", "In our tests on five chlorides and bromides, the gap in r²SCAN with a U was up to 1.5 eV too narrow. We have tested no fluoride, whose gap may be several eV too narrow.", "r²SCAN+U can choose the wrong magnetic order, or give one to a crystal that really has none."], "caution": "Some of these results are doubtful; see the notes after them.", "values": {"electron_mass_mₑ": 6.0, "electron_masses_by_direction_mₑ": {"in the ab plane": 7.5, "along c": 4.2}, "electron_density_of_states_mass_mₑ": 6.8, "effective_density_of_conduction_states_at_300_K_per_cm3": 4.4e+20, "conduction_bottom_at": "zone-boundary point k = (0, 0.5, 1)", "distance_to_the_next_conduction_band_of_its_spin_eV": 0.12, "distance_to_the_conduction_bottom_of_the_other_spin_eV": 0.79, "hole_mass_mₑ": 4.9, "hole_masses_by_direction_mₑ": {"in the ab plane": 5.2, "along c": 4.5}, "hole_density_of_states_mass_mₑ": 6.7, "effective_density_of_valence_states_at_300_K_per_cm3": 4.4e+20, "valence_top_at": "zone-boundary point k = (0, 0.5, 1)", "distance_to_the_next_valence_band_of_its_spin_eV": 0.09, "distance_to_the_valence_top_of_the_other_spin_eV": 0.46}, "structure": {"cell": {"a": 4.965, "c": 13.161}, "sites": [["Mg", "3a", 0, 0, 0], ["Mn", "3b", 0, 0, 0.5], ["F", "18f", 0.0182, 0.3919, 0.2462]], "relaxed_in": "r²SCAN+U (U = 1.7 eV on Mn)", "starting_structure": "a calculated one from the Materials Project"}, "ground_state": {"method": "r²SCAN+U", "program": "dft", "energy_above_hull_meV_per_atom": 0, "magnetic_order": "ferromagnetic", "kind_of_order_is_decided_in_this_method": false}, "notes_on_the_results": {"notes": ["The remaining notes are on the crystal's structure and ground state.", "The magnetic order is undecided, since the lowest states are too close to rank with confidence.", "The gap depends on the order: in r²SCAN+U and on the same k-points, another state, with opposed spins and no net moment, has a gap that is 0.13 eV wider."], "on_the_method": {"known_error": "We have no test on magnets or on bands as narrow as its electrons' and holes', whose masses depend strongly on the functional and the U, and whose real carriers often hop as small polarons."}}, "run_times": {"this_property": ["r²SCAN+U single point with band energies, 4 runs (8 atoms, 8×8×8 k-mesh, spin-polarised): from 7 s (bands at 125 k-points) to 15 s (bands at 320 k-points) on 16 vCPUs (AMD EPYC), summing to 40 s.", "r²SCAN+U single point with band energies (8 atoms, 8×8×8 k-mesh, bands at 14 k-points, spin-polarised): 15 s on 4 vCPUs (AMD EPYC).", "BoltzTraP2, band interpolation and Boltzmann transport (8 atoms, 7 bands, 392 irreducible k-points): 13 s on 4 vCPUs (Intel Xeon).", "Together these used 13 vCPU-minutes."]}}